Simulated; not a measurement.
{"material": "Ba(110) on TaB(101) (CrB structure)", "family": "metal films on borides", "design": {"metal": "Ba(110)", "substrate": "TaB(101)"}, "interface": "Ba(110) on TaB(101) (CrB structure)", "metal_structure": "bcc", "model": "A clean film on a clean face, at 0 K. It is strained to a common cell with at least six of its atoms to a layer, and never to a smaller one or a multiple of that, even where the two lattices match, so it usually meets the face at many different sites. The work of adhesion is the work to part them, or twice the metal's surface energy if that is less. The contact angle follows from it by the Young–Dupré equation.", "method": "r²SCAN+rVV10 with PAW at 450 eV, in the DFT code. The learned potential PET-MAD searched for the face's reconstruction and the film's placing, and DFT relaxed the lowest that it found, with the ceramic's lower half held and the film's outer layers rigid. There is no dipole correction. Each material's crystal and surface energy, and an insulator's band edges, were calculated once beforehand, and aren't among this design's timed runs.", "check_against_measurements": {"summary": "The work of adhesion was compared with published wetting, mostly read at second hand (Samsonov 1973, Passerone 2006 and 2007, and others). Nearly all is of liquid drops, whose works were divided by 0.78, the median ratio of the liquids' measured tensions to the calculated surface energies. On 18 pairs, changes were 1.21 J/m² off, against 1.36 for predicting none. All 18 were calculated to wet fully, though 13 were measured at over 90°, perhaps on oxidised faces. Each value is then twice the metal's surface energy, whatever the substrate. With one disputed pair, Cu on TiB₂, the method is no better than predicting no change. The height is unchecked. Those pairs are all on TiB₂, ZrB₂ and HfB₂, so the other borides are unchecked, as are films of Sb, Bi and compounds.", "properties": {"work of adhesion": {"bar": "missed, with an error in a change of 1.21 J/m² where at most 0.45 was allowed, and 55% of signs right where 80% were needed", "least_change_taken_as_resolved": "1.3 J/m²"}}}, "known_limit": "The work to part is the strained film's, while the metal's surface energy is the unstrained one. The contact angle, the cap on the work of adhesion and any interface energy therefore mix the two, and may be biased where the strain changes the film's area by over 5%, as it does in this cell. The size of that bias wasn't calculated.", "caution": "Some of these results are doubtful; see the notes after them.", "work_of_adhesion_J_per_m2": 0.8, "work_to_part_J_per_m2": 1.7, "work_to_part_before_sides_relax_J_per_m2": 1.86, "work_to_part_by_PET_MAD_J_per_m2": 1.63, "given_back_as_sides_relax_J_per_m2": {"film": 0.14, "ceramic": 0.02}, "contact_angle_degrees": 0, "metal_surface_energy_J_per_m2": 0.4, "ceramic_surface_energy_mean_of_both_faces_J_per_m2": 3.74, "first_layer_above_highest_ceramic_atom_angstrom": 2.47, "first_layer_to_nearest_ceramic_atom": {"Ba–Ta": {"least_angstrom": 3.36, "mean_angstrom": 3.47, "film_atoms": 6, "film_atoms_near_the_least": 6, "near_means_within_angstrom": 0.35}, "Ba–B": {"least_angstrom": 2.77, "mean_angstrom": 2.79, "film_atoms": 6, "film_atoms_near_the_least": 6, "near_means_within_angstrom": 0.35}}, "in_the_top_angstrom_of_a_cell_of_the_bare_face": "4 B and 2 Ta", "area_angstrom2": 118.1, "film_principal_strains": [0.0595, 0.0471], "angle_as_laid_between_film_shortest_in_plane_bond_and_face_shortest_repeat_degrees": 0.0, "k_mesh": [6, 1, 1], "crystals": ["TaB is indexed in Cmcm, with a = 3.272 Å, b = 8.666 Å, c = 3.150 Å, as DFT relaxed it. It started from the Crystallography Open Database's entry 2310099, which PET-MAD relaxed first."], "structure_relaxed_by_PET_MAD": {"cell_angstrom": [[4.542, 0.0, 0.0], [0.0, 25.999, 0.0], [0.0, 0.0, 32.186]], "elements": ["Ta", "Ta", "Ta", "Ta", "Ta", "Ta", "B", "B", "B", "B", "B", "B", "Ta", "Ta", "Ta", "Ta", "Ta", "Ta", "B", "B", "B", "B", "B", "B", "Ta", "Ta", "Ta", "B", "B", "B", "Ta", "Ta", "Ta", "B", "B", "B", "Ta", "Ta", "Ta", "Ta", "Ta", "Ta", "B", "B", "B", "B", "B", "B", "Ta", "Ta", "Ta", "Ta", "Ta", "Ta", "B", "B", "B", "B", "B", "B", "Ta", "Ta", "Ta", "Ta", "Ta", "Ta", "B", "B", "B", "B", "B", "B", "Ta", "Ta", "Ta", "Ta", "Ta", "Ta", "B", "B", "B", "B", "B", "B", "Ta", "Ta", "Ta", "Ta", "Ta", "Ta", "B", "B", "B", "B", "B", "B", "Ba", "Ba", "Ba", "Ba", "Ba", "Ba", "Ba", "Ba", "Ba", "Ba", "Ba", "Ba", "Ba", "Ba", "Ba", "Ba", "Ba", "Ba", "Ba", "Ba", "Ba", "Ba", "Ba", "Ba"], "positions_angstrom": [[0.65, 5.607, 5.518], [0.65, 14.273, 5.518], [0.65, 22.939, 5.518], [2.921, 7.39, 5.521], [2.921, 16.056, 5.521], [2.921, 24.722, 5.521], [0.67, 8.063, 5.5], [0.67, 16.729, 5.5], [0.67, 25.395, 5.5], [2.941, 4.934, 5.5], [2.941, 13.6, 5.5], [2.941, 22.266, 5.5], [1.836, 1.223, 6.586], [1.836, 9.889, 6.586], [1.836, 18.556, 6.586], [4.107, 3.11, 6.587], [4.107, 11.776, 6.587], [4.107, 20.442, 6.587], [1.848, 3.743, 6.371], [1.848, 12.409, 6.371], [1.848, 21.076, 6.371], [4.12, 0.589, 6.371], [4.12, 9.255, 6.371], [4.12, 17.921, 6.371], [0.726, 7.393, 7.738], [0.726, 16.059, 7.738], [0.726, 24.726, 7.738], [0.72, 4.866, 7.72], [0.72, 13.532, 7.72], [0.72, 22.198, 7.72], [2.997, 5.606, 7.738], [2.997, 14.272, 7.738], [2.997, 22.938, 7.738], [2.991, 8.133, 7.721], [2.991, 16.799, 7.721], [2.991, 25.466, 7.721], [4.168, 1.262, 8.835], [4.168, 9.928, 8.835], [4.168, 18.594, 8.835], [1.897, 3.072, 8.835], [1.897, 11.738, 8.835], [1.897, 20.404, 8.835], [4.168, 3.812, 8.835], [4.168, 12.478, 8.835], [4.168, 21.144, 8.835], [1.897, 0.522, 8.835], [1.897, 9.188, 8.835], [1.897, 17.854, 8.835], [0.782, 5.592, 10.022], [0.785, 14.258, 10.013], [0.782, 22.923, 10.025], [3.054, 7.408, 10.022], [3.057, 16.075, 10.02], [3.055, 24.738, 10.026], [0.782, 8.136, 10.02], [0.784, 16.804, 10.011], [0.784, 25.465, 10.023], [3.054, 4.865, 10.02], [3.056, 13.53, 10.016], [3.054, 22.196, 10.023], [1.971, 1.268, 11.077], [1.966, 9.943, 11.065], [1.971, 18.6, 11.077], [4.243, 3.062, 11.076], [4.242, 11.729, 11.08], [4.242, 20.394, 11.078], [1.973, 3.806, 11.103], [1.973, 12.471, 11.103], [1.972, 21.135, 11.107], [4.244, 0.525, 11.107], [4.238, 9.195, 11.099], [4.242, 17.863, 11.102], [3.109, 5.577, 12.296], [3.123, 14.241, 12.28], [3.109, 22.903, 12.302], [0.837, 7.426, 12.291], [0.841, 16.1, 12.269], [0.841, 24.755, 12.302], [3.108, 8.113, 12.434], [3.112, 16.76, 12.452], [3.113, 25.44, 12.45], [0.84, 4.89, 12.436], [0.849, 13.552, 12.41], [0.838, 22.215, 12.446], [4.334, 1.296, 13.316], [4.322, 9.961, 13.306], [4.326, 18.609, 13.317], [2.062, 3.038, 13.311], [2.052, 11.716, 13.327], [2.058, 20.363, 13.315], [4.321, 3.68, 13.268], [4.326, 12.383, 13.288], [4.319, 20.998, 13.277], [2.05, 0.654, 13.276], [2.04, 9.32, 13.239], [2.054, 17.983, 13.283], [0.477, 30.858, 15.61], [2.728, 25.574, 15.69], [4.88, 22.052, 15.708], [2.538, 16.566, 15.557], [4.333, 12.618, 16.061], [2.587, 34.321, 15.664], [3.094, 32.343, 19.71], [4.691, 28.011, 19.522], [1.561, 23.757, 19.648], [2.986, 19.49, 19.452], [4.73, 15.145, 19.693], [1.743, 10.708, 19.725], [1.492, 30.321, 23.144], [3.006, 25.988, 23.144], [4.52, 21.655, 23.144], [1.492, 17.322, 23.144], [3.006, 12.989, 23.144], [4.52, 34.654, 23.144], [3.006, 32.488, 26.686], [4.52, 28.155, 26.686], [1.492, 23.822, 26.686], [3.006, 19.489, 26.686], [4.52, 15.156, 26.686], [1.492, 10.822, 26.686]]}, "structure_relaxed_by_DFT": {"cell_angstrom": [[4.542, 0.0, 0.0], [0.0, 25.999, 0.0], [0.0, 0.0, 32.186]], "elements": ["Ta", "Ta", "Ta", "Ta", "Ta", "Ta", "B", "B", "B", "B", "B", "B", "Ta", "Ta", "Ta", "Ta", "Ta", "Ta", "B", "B", "B", "B", "B", "B", "Ta", "Ta", "Ta", "B", "B", "B", "Ta", "Ta", "Ta", "B", "B", "B", "Ta", "Ta", "Ta", "Ta", "Ta", "Ta", "B", "B", "B", "B", "B", "B", "Ta", "Ta", "Ta", "Ta", "Ta", "Ta", "B", "B", "B", "B", "B", "B", "Ta", "Ta", "Ta", "Ta", "Ta", "Ta", "B", "B", "B", "B", "B", "B", "Ta", "Ta", "Ta", "Ta", "Ta", "Ta", "B", "B", "B", "B", "B", "B", "Ta", "Ta", "Ta", "Ta", "Ta", "Ta", "B", "B", "B", "B", "B", "B", "Ba", "Ba", "Ba", "Ba", "Ba", "Ba", "Ba", "Ba", "Ba", "Ba", "Ba", "Ba", "Ba", "Ba", "Ba", "Ba", "Ba", "Ba", "Ba", "Ba", "Ba", "Ba", "Ba", "Ba"], "positions_angstrom": [[0.65, 5.607, 5.518], [0.65, 14.273, 5.518], [0.65, 22.939, 5.518], [2.921, 7.39, 5.521], [2.921, 16.056, 5.521], [2.921, 24.722, 5.521], [0.67, 8.063, 5.5], [0.67, 16.729, 5.5], [0.67, 25.395, 5.5], [2.941, 4.934, 5.5], [2.941, 13.6, 5.5], [2.941, 22.266, 5.5], [1.836, 1.223, 6.586], [1.836, 9.889, 6.586], [1.836, 18.556, 6.586], [4.107, 3.11, 6.587], [4.107, 11.776, 6.587], [4.107, 20.442, 6.587], [1.848, 3.743, 6.371], [1.848, 12.409, 6.371], [1.848, 21.076, 6.371], [4.12, 0.589, 6.371], [4.12, 9.255, 6.371], [4.12, 17.921, 6.371], [0.726, 7.393, 7.738], [0.726, 16.059, 7.738], [0.726, 24.726, 7.738], [0.72, 4.866, 7.72], [0.72, 13.532, 7.72], [0.72, 22.198, 7.72], [2.997, 5.606, 7.738], [2.997, 14.272, 7.738], [2.997, 22.938, 7.738], [2.991, 8.133, 7.721], [2.991, 16.799, 7.721], [2.991, 25.466, 7.721], [4.168, 1.262, 8.835], [4.168, 9.928, 8.835], [4.168, 18.594, 8.835], [1.897, 3.072, 8.835], [1.897, 11.738, 8.835], [1.897, 20.404, 8.835], [4.168, 3.812, 8.835], [4.168, 12.478, 8.835], [4.168, 21.144, 8.835], [1.897, 0.522, 8.835], [1.897, 9.188, 8.835], [1.897, 17.854, 8.835], [0.789, 5.592, 10.03], [0.788, 14.258, 10.021], [0.788, 22.921, 10.029], [3.06, 7.412, 10.031], [3.059, 16.078, 10.022], [3.058, 24.74, 10.028], [0.784, 8.143, 10.028], [0.781, 16.809, 10.016], [0.781, 25.469, 10.025], [3.054, 4.862, 10.026], [3.053, 13.53, 10.021], [3.052, 22.193, 10.026], [1.973, 1.274, 11.071], [1.973, 9.95, 11.075], [1.971, 18.608, 11.074], [4.244, 3.058, 11.072], [4.242, 11.729, 11.074], [4.242, 20.387, 11.075], [1.981, 3.79, 11.097], [1.98, 12.459, 11.089], [1.981, 21.119, 11.092], [4.253, 0.542, 11.093], [4.251, 9.216, 11.1], [4.25, 17.885, 11.098], [3.106, 5.55, 12.282], [3.104, 14.223, 12.262], [3.1, 22.875, 12.28], [0.835, 7.454, 12.28], [0.828, 16.121, 12.259], [0.832, 24.781, 12.277], [3.093, 8.083, 12.5], [3.082, 16.75, 12.456], [3.087, 25.404, 12.495], [0.821, 4.92, 12.484], [0.824, 13.6, 12.491], [0.813, 22.253, 12.498], [4.325, 1.279, 13.306], [4.321, 9.968, 13.318], [4.312, 18.605, 13.319], [2.054, 3.043, 13.307], [2.048, 11.745, 13.321], [2.047, 20.384, 13.306], [4.304, 3.688, 13.281], [4.3, 12.389, 13.286], [4.299, 21.011, 13.286], [2.028, 0.638, 13.276], [2.028, 9.315, 13.273], [2.032, 17.977, 13.29], [0.523, 30.842, 15.692], [2.657, 25.638, 15.783], [4.864, 21.982, 15.818], [2.528, 16.295, 15.492], [4.492, 12.572, 16.118], [2.632, 34.378, 15.812], [3.077, 32.362, 19.623], [4.634, 28.077, 19.39], [1.562, 23.752, 19.631], [2.985, 19.375, 19.293], [4.688, 15.081, 19.612], [1.684, 10.661, 19.583], [1.535, 30.281, 23.03], [3.049, 25.948, 23.03], [4.563, 21.614, 23.03], [1.535, 17.281, 23.03], [3.049, 12.948, 23.03], [4.563, 34.614, 23.03], [3.049, 32.447, 26.572], [4.563, 28.114, 26.572], [1.535, 23.781, 26.572], [3.049, 19.448, 26.572], [4.563, 15.115, 26.572], [1.535, 10.782, 26.572]]}, "work_of_adhesion_is_capped": "The calculated work to part is larger than the metal's own work of cohesion, so the work of adhesion is the latter. The work to part is the interface's, and a margin of under about 0.1 J/m² doesn't settle which would break first.", "notes_on_the_results": {"warnings": ["The first layer's atoms have moved sideways against one another by 1.3 Å in rms, so that layer has turned or rearranged under the rest of the film, and the results are for that structure. In PET-MAD this placing takes 1.63 J/m² to part, against a median of 1.57 for all 16."]}, "run_times": ["search of a film's placings with PET-MAD (120 atoms): 96 s on 16 vCPUs (AMD EPYC).", "r²SCAN+rVV10 relaxation of a slab, 5 runs (24 to 120 atoms): 65 to 499 s each on 16 vCPUs (AMD EPYC, Intel Xeon)."]}